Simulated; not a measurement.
{"formula": "Co3Mn3Nb2O16", "space_group": "P1", "property": "orbital make-up of the electronic states", "method": {"name": "r²SCAN+U (U = 2.3 eV on Co and 1.7 eV on Mn), with Löwdin's projections of the states", "program": "our DFT code", "known_error": "In our tests on eleven compounds of Cr to Ni, VASP's U, which acts on other orbitals than our DFT code's, gave the d states 1 to 9 points more of the valence edge, in one made the lowest empty state another band's, and moved the d states' centre up by up to 0.4 eV and the anion's p down by up to 0.6 in the five where those were compared, while another choice of orbitals often changes a share by 10 to 60% of itself."}, "notes": ["Our DFT code projects the states on free atoms' orbitals, made orthogonal by Löwdin's method, and our own script averages over energy, so counts and shares are approximate.", "A shell's centre is the mean energy of the middle 80% of its filled states, over all its element's atoms, and its marks are the means around their 10% and 90% points. Its count includes its share of the bonds, so a formally empty shell has one too.", "What a shell has below the lowest energy that is counted, as in the 2s bands of N, O and F, is left out, so its count can be short.", "Energies are from the valence-band top, and states are counted down to −12 eV. A shell may have gaps between its marks, so its centre is a mean and needn't be a level. Weight in a distant band can pull a mark far out, and the centre too.", "The U lowers the filled states of the shell that it acts on and raises the empty ones, so these figures depend on its size.", "The shares of the highest filled and the lowest empty state are means over any states that are degenerate with them. Those within 0.3 eV can differ, since a flatter band nearby can outweigh that state.", "The rest of the states lies in shells that aren't named, such as most elements' outer s, or in no orbital, as between the atoms. Most metals' empty p shells aren't projected on, so their neighbours' counts and shares take in part of that weight.", "The remaining notes are on the crystal's structure and ground state.", "In our tests on oxides, the gap in r²SCAN with a U missed measured ones by 0.5 eV on average, and was about as often too wide as too narrow.", "r²SCAN+U can choose the wrong magnetic order, or give one to a crystal that really has none.", "With a U, an order of the d orbitals can distort a crystal far more than it really does."], "caution": "The crystal's structure or ground state is in some doubt; see the notes after the results.", "structure": {"cell": {"a": 5.658, "b": 5.675, "c": 9.158, "alpha": 89.05, "beta": 89.3, "gamma": 60.11}, "sites": [["Co", "1a", 0, 0, 0], ["Co", "1a", 0.1606, 0.668, 0.4981], ["Co", "1a", 0.6552, 0.1737, 0.4995], ["Mn", "1a", 0, 0.4955, 0.9966], ["Mn", "1a", 0.4936, 0, 0.9957], ["Mn", "1a", 0.6556, 0.6681, 0.4964], ["Nb", "1a", 0.1541, 0.1592, 0.715], ["Nb", "1a", 0.4972, 0.4863, 0.2168], ["O", "1a", 0.1615, 0.6651, 0.1125], ["O", "1a", 0.1654, 0.1656, 0.1037], ["O", "1a", 0.314, 0.3162, 0.8792], ["O", "1a", 0.3152, 0.8708, 0.8795], ["O", "1a", 0.3384, 0.3599, 0.3827], ["O", "1a", 0.3399, 0.8027, 0.3809], ["O", "1a", 0.4847, 0.5042, 0.6019], ["O", "1a", 0.4929, 0.9994, 0.6123], ["O", "1a", 0.6633, 0.6675, 0.1131], ["O", "1a", 0.665, 0.1574, 0.1136], ["O", "1a", 0.7882, 0.3608, 0.3797], ["O", "1a", 0.8284, 0.838, 0.4001], ["O", "1a", 0.8318, 0.8336, 0.8982], ["O", "1a", 0.8669, 0.3193, 0.8805], ["O", "1a", 0.9883, 0.9972, 0.6116], ["O", "1a", 0.9888, 0.5055, 0.6119]], "relaxed_in": "r²SCAN+U (U = 2.3 eV on Co and 1.7 eV on Mn)", "starting_structure": "a calculated one from the Materials Project"}, "values": {"filled_shells": {"Co 3d": {"electrons_per_atom": 7.1, "centre_eV": -2.58, "lower_mark_eV": -5.5, "upper_mark_eV": -0.4}, "Mn 3d": {"electrons_per_atom": 4.8, "centre_eV": -3.94, "lower_mark_eV": -6.0, "upper_mark_eV": -1.3}, "Nb 4d": {"electrons_per_atom": 2.5, "centre_eV": -4.17, "lower_mark_eV": -5.9, "upper_mark_eV": -1.4}, "O 2p": {"electrons_per_atom": 4.8, "centre_eV": -3.02, "lower_mark_eV": -5.5, "upper_mark_eV": -0.7}}, "shares_within_0.3_eV_of_the_valence_band_top_percent": {"O 2p": 59, "Co 3d": 35, "Mn 3d": 3, "Nb 4d": 1, "the rest": 2}, "shares_within_0.3_eV_of_the_conduction_band_bottom_percent": {"Co 3d": 57, "O 2p": 32, "Nb 4d": 5, "Mn 3d": 3, "the rest": 3}, "shares_of_the_highest_filled_state_percent": {"O 2p": 67, "Co 3d": 26, "Mn 3d": 4, "Nb 4d": 1, "the rest": 1}, "shares_of_the_lowest_empty_state_percent": {"O 2p": 45, "Co 3d": 40, "Mn 3d": 5, "Nb 4d": 5, "the rest": 5}, "other_spins_edge_below_the_valence_band_top_eV": 0.1, "other_spins_edge_above_the_conduction_band_bottom_eV": 0.08, "top_and_bottom_have_opposite_spins": false}, "ground_state": {"method": "r²SCAN+U", "program": "our DFT code", "energy_above_hull_meV_per_atom": 95, "magnetic_order": "ferromagnetic", "kind_of_order_is_decided_in_this_method": false}, "notes_on_the_results": {"notes": ["The remaining notes are on the crystal's structure and ground state.", "The crystal's relaxation began in space group Cm with 24 atoms in the primitive cell, and didn't keep that symmetry.", "The magnetic order is undecided, since the lowest states are too close to rank with confidence.", "The electrons with a U may settle in several states, and this is the lowest that a search found in this cell."]}, "run_times": {"this_property": ["Our DFT code, r²SCAN+U single point with density of states (24 atoms, 75 k-points, 792-point k-mesh for the density of states, spin-polarised): 8.0 min on 16 vCPUs (AMD EPYC)."]}}